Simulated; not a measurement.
{"formula": "Y3GaN", "space_group": "Pm-3m", "property": "surface energy and work function", "of": {"face": "(1 1 1)", "termination": "half a plane of N, with Y3Ga at 1.37 Å beneath it as cut"}, "method": {"name": "r²SCAN on a slab", "program": "dft", "known_error": "In our r²SCAN tests, work functions were 0.2 eV too low on average and up to 0.7 (37 faces of 16 crystals), and five elements' mean surface energies within 21% of measurement; compounds' are untested."}, "notes": ["The surface stress is rough: in our test on one face of a metal, it went from 0.8 to 1.9 N/m with the mesh and the thickness.", "The cut leaves half of one plane on each side, and a face that ends in a whole plane can have very different values.", "The cut breaks 15.4 Y–Ga (3.35 Å), 15.4 Y–Y (3.35 Å) and 7.7 Y–N (2.37 Å) bonds per nm², for the two new faces together.", "The slab is bare and stoichiometric. A learned potential (PET-OMat) chose its cut and starting positions, from which r²SCAN relaxed it. A reconstruction may have been missed, and no other thickness was tried."], "values": {"surface_energy_J_per_m2": 1.52, "work_function_eV": 3.91, "tensile_surface_stress_averaged_over_directions_N_per_m": 0.6, "outer_atoms_move_out_from_slab_middle_A": {"N": -0.35}}, "structure": {"cell": {"a": 4.737}, "sites": [["Y", "3c", 0, 0.5, 0.5], ["Ga", "1a", 0, 0, 0], ["N", "1b", 0.5, 0.5, 0.5]], "relaxed_in": "r²SCAN", "starting_structure": "a calculated one, made by putting other elements into a structure from the Materials Project or the Crystallography Open Database and relaxing it with the learned potential PET-OMat", "slab": {"atoms": 60, "thickness_A": 16.4, "surface_cell": {"a": 6.7, "b": 11.6, "gamma": 90.0}}}, "ground_state": {"method": "r²SCAN", "program": "dft", "energy_above_hull_meV_per_atom": 0, "magnetic_order": "none"}, "notes_on_the_results": {"notes": ["Another cut of this face gives 1.55 J/m², as the mean of its two sides."]}, "run_times": {"this_property": ["The learned potential PET-OMat, first guess at the structure, which DFT may not use (5 atoms): 9 s on 4 vCPUs (Intel Xeon).", "The learned potential PET-OMat, screening and relaxations of candidate slabs, 3 runs (at most 112 atoms): from 57 s (1 face) to 2.7 min (7 faces) on 16 vCPUs (AMD EPYC), summing to 5.0 min.", "r²SCAN relaxation in a fixed cell (15 atoms, 64 k-points, cell with vacuum, 4 steps): 41 s on 4 vCPUs (Intel Xeon 6975P-C).", "r²SCAN relaxation in a fixed cell (25 atoms, 48 k-points, cell with vacuum, 5 steps): 5 s on one H100 GPU.", "r²SCAN relaxation in a fixed cell, 2 runs (cell with vacuum, 7 steps): 40 s (30 atoms, 36 k-points) and 1.9 min (60 atoms, 24 k-points) on 16 vCPUs (AMD EPYC).", "r²SCAN single point, 5 runs: from 12 s (5 atoms, 2,016 k-points) to 1.8 min (25 atoms, 108 k-points, cell with vacuum) on 4 vCPUs, summing to 3.6 min.", "r²SCAN single point, 3 runs: from 30 s (10 atoms, 1,080 k-points) to 68 s (60 atoms, 45 k-points, cell with vacuum) on 16 vCPUs (AMD EPYC), summing to 2.1 min.", "Together these used 2.9 vCPU-hours and 5 s of an H100.", "These runs were for 4 cuts of its faces together."]}}